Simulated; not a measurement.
{"formula": "SrTa2O6", "space_group": "Pnma", "property": "Bader charges", "method": {"name": "r²SCAN, with Bader's analysis of the density", "program": "our DFT code", "known_error": "In our tests on over 100 crystals, our DFT code's and VASP's mean charges of an element differed by 0.01 e in the median, and by about 0.3 e at most, in perchlorates, where our DFT code's match a calculation with all the electrons."}, "notes": ["A Bader charge is not an oxidation state: in a salt it's usually smaller, and in an alloy it also counts how the atoms share the space.", "Our own script averages the atoms' charges, and gives any maximum of the density on a bond between two like atoms of a non-metal or metalloid to those atoms.", "The values leave out spin–orbit coupling.", "The remaining notes are on the crystal's structure and ground state.", "In a wide-gap oxide of Ti, V, Nb, Ta, Mo or W, the gap in r²SCAN is typically 0 to 15% below the measured edge of absorption, by our tests."], "values": {"mean_charges_e": {"Sr": 1.67, "Ta": 3.03, "O": -1.29}, "mean_basin_volumes_Å3": {"Sr": 16.4, "Ta": 9.1, "O": 14.0}}, "structure": {"cell": {"a": 11.044, "b": 7.639, "c": 5.625}, "sites": [["Sr", "4c", 0.0395, 0.25, 0.0378], ["Ta", "8d", 0.1425, 0.5043, 0.5355], ["O", "4c", 0.1459, 0.25, 0.4699], ["O", "4c", 0.3702, 0.25, 0.1384], ["O", "8d", 0.0242, 0.5336, 0.2819], ["O", "8d", 0.2135, 0.0488, 0.859]], "relaxed_in": "r²SCAN", "starting_structure": "a measured one from the Crystallography Open Database"}, "ground_state": {"method": "r²SCAN", "program": "our DFT code", "energy_above_hull_meV_per_atom": 0, "magnetic_order": "none"}, "run_times": {"this_property": ["Our DFT code, r²SCAN single point with Bader charges (36 atoms, 90 k-points): 26 s on 16 vCPUs (Intel Xeon)."]}}